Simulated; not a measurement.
{"formula": "Sr2LuNbO6", "space_group": "P2_1/c", "property": "band gap under pressure", "method": {"name": "r²SCAN, from cells of slightly less and more volume with the shape and atoms relaxed, at 0 K", "program": "dft", "known_error": "In our tests of r²SCAN on nine mostly stiff crystals without moments, the gap's dE/d ln V was on average 1.0 eV from the measured one and its dE/dP 7 meV per GPa, though a soft crystal's error per GPa can be many times that."}, "notes": ["The remaining notes are on the crystal's structure and ground state.", "In a wide-gap oxide of Ti, V, Nb, Ta, Mo or W, the gap in r²SCAN is typically 0 to 15% below the measured edge of absorption, by our tests."], "caution": "Some of these results are doubtful; see the notes after them.", "values": {"gap_slope_with_pressure_meV_per_GPa": -2.8, "gap_slope_with_log_volume_eV": 0.43, "least_direct_gap_slope_with_log_volume_eV": 0.43, "hydrostatic_bulk_modulus_GPa": 154}, "structure": {"cell": {"a": 5.774, "b": 5.826, "c": 10.004, "beta": 125.1}, "sites": [["Sr", "4e", 0.2569, 0.0327, 0.7498], ["Lu", "2a", 0, 0, 0], ["Nb", "2d", 0.5, 0, 0.5], ["O", "4e", 0.1878, 0.0193, 0.2625], ["O", "4e", 0.2648, 0.7023, 0.0383], ["O", "4e", 0.3402, 0.2255, 0.0407]], "relaxed_in": "r²SCAN", "starting_structure": "a calculated one from the Materials Project"}, "ground_state": {"method": "r²SCAN", "program": "dft", "energy_above_hull_meV_per_atom": 0, "band_gap_eV": 3.63, "magnetic_order": "none"}, "notes_on_the_results": {"notes": ["With 2% less and more volume (steps of 0.02 in ln V), and the shape and atoms relaxed, the pressure changes by +3.21 and −2.94 GPa, which is a bulk modulus of 154 GPa. Each 1% of volume changes a by 0.32%, b by 0.34% and c by 0.33%, and the angles too.", "The r²SCAN gap changes by −11 meV when squeezed and by +6 meV when stretched, so dE/d ln V is 0.43 eV and dE/dP is −2.8 meV per GPa. The two sides differ, so that slope is rough.", "The gap stays direct, so the least direct gap has nearly the same slope.", "A slope of under 1 eV in the volume is within the method's error, so even its sign is unsure.", "The remaining notes are on the crystal's structure and ground state.", "Learned potentials relaxed some other structures of this formula and put them higher, and DFT didn't calculate them, so one may still be lower."]}, "run_times": {"this_property": ["r²SCAN relaxation in a fixed cell, 7 runs (20 atoms, 150 k-points): from 13 s (1 step) to 30 s (4 steps) on 16 vCPUs (AMD EPYC), summing to 2.5 min.", "r²SCAN single point with band energies, 3 runs (20 atoms, 36 k-points, bands at 58 k-points): 9 to 12 s each on 16 vCPUs (AMD EPYC), summing to 31 s.", "Together these used 47 vCPU-minutes."]}}